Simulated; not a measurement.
{"formula": "Y2Mg3", "space_group": "P4/mmm", "property": "plasma frequency and Fermi velocity", "method": {"name": "r²SCAN", "program": "The DFT code and BoltzTraP2 26.3.1", "known_error": "In our tests on 28 metals, its plasma frequencies missed the measured ones by 13% in the median and were mostly too high, most of all in the magnets Fe and FeSn, at 1.7 and 2.6 times the measured."}, "notes": ["BoltzTraP2 interpolated the bands from 546 irreducible k-points. The sums over the Fermi surface are at 300 K, without spin–orbit coupling. The plasma frequency is Drude's, unscreened. All electrons are taken to have one mean free path λ, which isn't calculated. Correlations that make electrons heavier are left out.", "These are the figures of the magnetic order that is given, and can change much with that order."], "caution": "The crystal's structure or ground state is in some doubt; see the notes after the results.", "values": {"plasma_frequency_eV": 2.44, "rms_fermi_velocity_1e5_m_per_s": 3.19, "resistivity_times_mean_free_path_1e-16_ohm_m2": 31.3, "lowest_plasma_frequency_eV": 1.9, "highest_plasma_frequency_eV": 2.66, "resistivity_times_mean_free_path_along_best_axis_1e-16_ohm_m2": 26.9, "resistivity_times_mean_free_path_along_worst_axis_1e-16_ohm_m2": 46.5, "spin_polarisation_of_current_percent": 9}, "structure": {"cell": {"a": 3.75, "c": 18.975}, "sites": [["Y", "2g", 0, 0, 0.1958], ["Y", "2g", 0, 0, 0.3971], ["Mg", "1a", 0, 0, 0], ["Mg", "1d", 0.5, 0.5, 0.5], ["Mg", "2h", 0.5, 0.5, 0.089], ["Mg", "2h", 0.5, 0.5, 0.2963]], "relaxed_in": "r²SCAN", "starting_structure": "a calculated one from the Alexandria database"}, "ground_state": {"method": "r²SCAN", "program": "dft", "energy_above_hull_meV_per_atom": 20, "magnetic_order": "ferrimagnetic", "kind_of_order_is_decided_in_this_method": false}, "notes_on_the_results": {"notes": ["The plasma frequency is 2.66 eV in the ab plane and 1.90 along c, with a root mean square of 2.44.", "The resistivity times λ is 26.9 × 10⁻¹⁶ Ω m² in the ab plane and 46.5 along c, with a harmonic mean of 31.3.", "The mean plasma frequency is 1.64 eV for the spin of the positive moments and 1.80 eV for the spin of the negative moments, which add in squares. In these sums the two spins have 0.26 and 0.33 states per eV and atom, with root-mean-square velocities of 3.23 and 3.16 × 10⁵ m/s. With one relaxation time, the current's spin polarisation is 9%, in favour of the spin of the negative moments.", "The remaining notes are on the crystal's structure and ground state.", "The magnetic order is undecided, since a rougher run with opposed spins, which are slight within the atomic spheres, ended near or below parallel spins and wasn't followed up. DFT often gives a metal weak moments that the real one lacks, so this one's may not be real."]}, "run_times": {"this_property": ["r²SCAN single point with band energies, 7 runs (10 atoms, 507 k-points, spin-polarised): from 16 s (bands at 220 k-points) to 49 s (bands at 546 k-points) on 16 vCPUs (AMD EPYC), summing to 3.7 min.", "BoltzTraP2, band interpolation and Boltzmann transport, 4 runs (10 atoms): from 5 s (20 bands, 45 irreducible k-points) to 13 s (22 bands, 546 irreducible k-points) on 4 vCPUs (Intel Xeon), summing to 31 s.", "Together these used 61 vCPU-minutes."]}}